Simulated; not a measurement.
{"formula": "CrCoRh6", "space_group": "P4/mmm", "property": "relaxed structure and formation energy", "method": {"name": "r²SCAN", "program": "dft", "known_error": "On magnetic metals in our tests, it missed measured formation enthalpies by 0.08 eV per atom and volumes by 2% on average. Its competing phases and elements may have used any of our builds. Put on one zero, their energies agreed within 0.13 meV per atom in nine of ten, but about one magnetic run in fifty ended in another state."}, "notes": ["A learned potential took the relaxation's first steps, and DFT finished it. No distortion of lower symmetry was looked for, except any that an order of spins or orbitals brings, so the crystal may be unstable against one.", "The hull is built from a list of measured and predicted phases of these elements, in the same method. Most of those were relaxed by a learned potential and then loosely by DFT, which in a few left the potential's cell as it was.", "In our tests the cohesive energies of 22 transition metals missed by 0.4 eV per atom on average, and a compound carries its elements' errors in proportion.", "The states at the Fermi level are averaged over about 0.1 eV.", "A label such as Rh1 counts that element's sites, in the structure's order.", "The formation energy is relative to antiferromagnetic bcc Cr, ferromagnetic fcc Co (lower in r²SCAN than its usual form) and fcc Rh.", "Our list of phases has no other structure of this formula, so none was compared.", "r²SCAN puts the magnetic metals Cr, Fe and Co too low in energy beside many of their compounds, so one that has been made can seem unstable, most of all where that element is among its competing phases. In our tests, the formation energies of CoSb, Co₂P, Zr₂Co, HfCo₂, FeGe, FeSi and Cr₃Si lay about 0.1 to 0.2 eV per atom above measured ones, but those of Pt's alloys with Cr or Fe (CrPt₃, FePt, FePt₃ and Fe₃Pt) lay about as far below.", "r²SCAN can give a metal moments that are too large, or that the real one lacks, and can choose the wrong order."], "structure": {"cell": {"a": 5.338, "c": 3.753}, "sites": [["Cr", "1a", 0, 0, 0], ["Co", "1c", 0.5, 0.5, 0], ["Rh", "2f", 0, 0.5, 0], ["Rh", "4k", 0.2497, 0.2497, 0.5]], "relaxed_in": "r²SCAN", "before_relaxation": {"source": "a calculated one from the Alexandria database", "space_group": "P4/mmm", "cell": {"a": 5.354, "c": 3.788}, "sites": [["Cr", "1a", 0, 0, 0], ["Co", "1c", 0.5, 0.5, 0], ["Rh", "2f", 0, 0.5, 0], ["Rh", "4k", 0.2488, 0.2488, 0.5]]}}, "values": {"formation_energy_eV_per_atom": -0.065, "energy_above_hull_meV_per_atom": 19, "cohesive_energy_eV_per_atom": 5.17, "band_gap_eV": 0.0, "states_at_fermi_level_per_eV_per_atom": 0.89, "unenhanced_sommerfeld_coefficient_mJ_per_K2_per_mol_of_atoms": 2.09, "density_g_per_cm3": 11.31, "volume_Å3_per_atom": 13.37, "magnetic_order": "antiferromagnetic", "kind_of_order_is_decided_in_this_method": true, "net_moment_μB_per_formula_unit": 0.0, "dimensions_of_bonding": 3, "is_polar": false, "nearest_neighbours_Å": {"Co–Rh": 2.66, "Cr–Rh": 2.66, "Rh–Rh": 2.66}, "neighbours": {"Cr": "12 Rh (8 at 2.66 and 4 at 2.67 Å) [cuboctahedron]", "Co": "12 Rh (8 at 2.66 and 4 at 2.67 Å) [cuboctahedron]", "Rh1": "8 Rh at 2.66 Å, 2 Cr at 2.67 Å and 2 Co at 2.67 Å [cuboctahedron]", "Rh2": "2 Cr at 2.66 Å, 8 Rh (4 at 2.66 and 4 at 2.67 Å) and 2 Co at 2.66 Å [cuboctahedron]"}, "shortest_distances_of_other_pairs_Å": {"Cr–Cr": 3.75, "Co–Co": 3.75, "Cr–Co": 3.77}, "lowest_mixture_of_other_formulas": [{"formula": "CrRh3", "space_group": "Pm-3m", "share_of_atoms": 0.5, "formation_energy_eV_per_atom": -0.155, "structure_is_from": "the Materials Project"}, {"formula": "Rh", "share_of_atoms": 0.268}, {"formula": "Co7Rh6", "space_group": "R-3m", "share_of_atoms": 0.232, "formation_energy_eV_per_atom": -0.029, "structure_is_from": "our own calculations"}], "energy_above_that_mixture_meV_per_atom": 19}, "run_times": {"relaxation_and_ground_state": ["The learned potential PET-OMat, first guess at the structure, which DFT may not use (8 atoms): 10 s on 4 vCPUs (AMD EPYC).", "r²SCAN single point, 8 runs: from 8 s (8 atoms, 432 k-points, light settings) to 42 s (8 atoms, 800 k-points, spin-polarised) on 4 vCPUs (AMD EPYC), summing to 3.0 min.", "r²SCAN single point, 7 runs (spin-polarised): from 16 s (16 atoms, 6×6×6 k-mesh, light settings) to 36 s (16 atoms, 216 k-points, light settings) on 16 vCPUs (AMD EPYC), summing to 2.8 min.", "r²SCAN relaxation, 3 runs (spin-polarised): from 9 s (8 atoms, 350 k-points, 4 steps) to 19 s (16 atoms, 245 k-points, 4 steps) on 16 vCPUs, summing to 39 s.", "r²SCAN single point with band energies (16 atoms, 400 k-points, bands at 123 k-points, spin-polarised): 46 s on 16 vCPUs (AMD EPYC).", "Together these used 80 vCPU-minutes."]}}